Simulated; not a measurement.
{"formula": "V2Ga", "space_group": "Cmcm", "property": "magnetocrystalline anisotropy and orbital moments", "method": {"name": "r²SCAN with spin–orbit coupling, in the projected form, by second variation, summed by tetrahedra, without the spins' canting", "program": "dft", "known_error": "On 20 ferromagnetic metals in our tests, given their measured structures and orders, it had the measured easy direction for 16 and the anisotropy constant within a factor of two for 10, but another order can reverse its sign. r²SCAN has no unique form for spins that can tilt. On 60 random magnets with small cells, in the DFT code but with smearing, older PAW data and coarser k-meshes, the spin–orbit part in its multicollinear form, which we trust less, differed from the projected form's by a median of 21%, and had the other sign for 6."}, "notes": ["The anisotropy is for 0 K, and includes the dipolar energy. We haven't tested the orbital moments against measurements."], "caution": "The crystal's structure or ground state is in some doubt; see the notes after the results.", "structure": {"cell": {"a": 4.066, "b": 12.096, "c": 3.345}, "sites": [["V", "4c", 0, 0.0789, 0.25], ["V", "4c", 0, 0.7616, 0.25], ["Ga", "4c", 0, 0.4084, 0.25]], "relaxed_in": "r²SCAN", "starting_structure": "a calculated one from the Alexandria database"}, "values": {"anisotropy_constant_MJ_per_m3": 0.084, "anisotropy_energy_meV_per_magnetic_atom": 0.021, "easy_axis": "[1 −0.03 0]", "hard_axis": "c", "direction_is_clear_of_the_k_point_error": true, "orbital_moments_μB": {"spins along [1 −0.03 0]": {"V1": -0.011, "V2": -0.006}, "spins along [140]": {"V1": -0.013, "V2": -0.005}}}, "ground_state": {"method": "r²SCAN", "program": "dft", "energy_above_hull_meV_per_atom": 44, "magnetic_order": "antiferromagnetic"}, "notes_on_the_results": {"notes": ["In the calculated order, spins are opposed in all of the V1–V1 pairs at 2.54 Å and in none at 3.34 Å. An element's sites are numbered as they come in the structure. The real crystal's pattern can be another.", "Spin–orbit coupling is added to the collinear state by second variation. In r²SCAN the spin moments within atomic spheres are V1 ±0.90, V2 ±0.29 μB.", "The easiest direction is [1 −0.03 0]. Spins along [140] cost 0.0215 meV per magnetic atom more, and along c, the hardest, 0.0258. The barrier between the first two is K = 0.084 MJ/m³, to within about 0.002 from the k-points and how they are summed. The order has less symmetry than the crystal, and this is for the domain whose spins are reversed by the shortest step along [1 −1 0] and kept by that along [110].", "In meV per magnetic atom, the energy along [140] less that along [1 −0.03 0] is made of +0.0148 from spin–orbit coupling in second variation with smearing, +0.0001 from removing the smearing and +0.0066 from the dipolar fields between the atoms (without a sample's shape). Half the change in each element's spin–orbit energy is V +0.0114, Ga +0.0038. That splits what two elements cause together equally between them, and would add up to the first part if second order were exact.", "Orbital moments are means over a site's atoms, projected on orthogonalised (Löwdin) atomic orbitals, in second variation, and positive where parallel to the atom's spin.", "The dipolar part is summed over the spin density of the run without spin–orbit coupling. It leaves out each atom's field on itself, taking an atom to be all the points that lie nearest to it. With touching spheres as the atoms, it would be +0.0076 meV per magnetic atom, in place of +0.0066.", "In its projected form, r²SCAN sees the spin density only along the direction that is being tested, so a tilt of the spins away from that direction has no exchange field. Symmetry lets the spins cant when they lie along some of these directions. The projected form leaves out the energy of that canting, which can exceed the whole anisotropy, and reverse its sign.", "The finest k-mesh has 2,016 points. The directions' energies are summed on it by tetrahedra, which have no smearing but converge more slowly with the k-mesh. The density, the spin and orbital moments and the elements' shares have a Gaussian smearing of 0.1 eV. The PAW data and the cutoff, of 429 eV, are the defaults of the DFT code.", "The remaining notes are on the crystal's structure and ground state.", "Another structure of this formula, one from OQMD in space group I4/mmm, lies 8 meV per atom below the crystal.", "DFT often gives a metal weak moments that the real one lacks, so this one's may not be real.", "In its magnetic order, a distortion strains the crystal by up to 0.2%, which is averaged out in the structure that is given."]}, "run_times": {"this_property": ["r²SCAN single point (12 atoms, 252 k-points, spin-polarised): 15 s on 8 vCPUs (Intel Xeon).", "NumPy and SciPy, dipolar sum over the spin density: 3 s on 8 vCPUs (Intel Xeon).", "r²SCAN single point with force-theorem magnetic anisotropy, continued from the converged state (12 atoms, 252 k-points, 2,016-point k-mesh for the non-self-consistent bands, spin-polarised): 3.7 min on 8 vCPUs (Intel Xeon).", "Together these used 32 vCPU-minutes."]}}